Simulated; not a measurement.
{"material": "amorphous SiO₂/largely crystalline HfO₂ with an oxide layer of 75% P and 25% Pr", "family": "dipole layers between amorphous silica and largely crystalline hafnia", "design": {"dopant": "P", "codopant": "Pr", "share": 25}, "added_cations_1e14_per_cm2": {"P": 5.44, "Pr": 1.81}, "method": "Learned potentials made this structure. NEP89 quenched the two films, and PET-MAD relaxed them, and then, with every mass set to 25 u, melted the middle of the stack at 5000 K, held it at 3200 K for 4.5 ps, cooled it to 1400 K in 9 ps and then to 100 K, and relaxed it. r²SCAN in our DFT code at 500 eV (PAW, Γ point, dipole correction) then relaxed it for up to 12 steps, towards 0.12 eV/Å. Atoms tagged 0 stayed where the potentials put them, and those tagged 2 moved as one body. The undoped stacks' and crystalline oxides' values were calculated beforehand in our DFT code, with the same PAW files. A threshold shift is the vacuum step of a blank, which is the same stack with a layer of HfO₂, less this stack's. The learned potential is poor for open 4f shells, so it melted La in place of Pr, and only the DFT relaxation tells the two apart. There Pr is trivalent, with its 4f electrons held in the core, so their levels are left out of the gap. In trials with P alone, no chain of bonds joined the silica to the hafnia in 3 of 16 cells. The shift of such a cell is that of two separate faces with the oxide between them, and not of a bonded gate stack.", "check_against_measurements": "This method missed its check: for six elements, differences between mean shifts were 0.32 V off, where 0.25 was allowed and predicting no change gives 0.44. That supports a large change's direction, and not its size. The other quantities are unchecked. No measured shift was compared for P. No measured shift was compared for Pr.", "limits": "There is no silicon channel, gate metal or fixed charge, and the layer was put at the interface by hand. The potentials have no explicit long-range electrostatics. PET-MAD's energies favour large dipoles more than r²SCAN's do, so it probably exaggerates differences between layers. The slab's free faces can set its gap. The melt's height is fixed by an assumed volume for each oxide, which the added thickness mostly repeats.", "note": "This is one small glass. Its step scatters from glass to glass by 0.6 to 1.2 V, depending on the layer, so only the mean of many is a prediction. A state's shares are as our DFT code divides it among the atoms, and another division would give other shares.", "caution": "Some of these results are doubtful; see the notes after them.", "zero_of_the_shifts": "The blank only adds HfO₂ to HfO₂, which should shift nothing, yet its vacuum step lies 0.26 ± 0.05 V from that of the stack with no layer, for an unknown cause. So the zero of these shifts is unsure by about that much, and those from the blank were mostly more negative than the measured ones.", "threshold_shift_of_all_cells_V": {"mean": -0.481, "standard_error": 0.098, "cells": 127, "mean_from_the_stack_with_no_layer": -0.208}, "r2SCAN": {"vacuum_step_hafnia_less_silica_eV": -0.503, "slab_gap_eV": 4.1, "highest_filled_state_shares": {"O": 0.95, "Si": 0.0, "Hf": 0.05, "Pr": 0.0, "P": 0.0}, "lowest_empty_state_shares": {"O": 0.42, "Si": 0.0, "Hf": 0.56, "Pr": 0.01, "P": 0.01}, "threshold_shift_V": -0.959, "largest_force_left_eV_per_angstrom": 0.093, "dopants": {"P": {"effective_coordination_number": 3.94, "oxygen_bond_angstrom": 1.539, "share_of_its_oxygens_on_Si": 0.08, "share_of_its_oxygens_on_Hf": 0.67}, "Pr": {"effective_coordination_number": 4.77, "oxygen_bond_angstrom": 2.372, "share_of_its_oxygens_on_Si": 0.0, "share_of_its_oxygens_on_Hf": 0.5}}, "Si_O_Si_bridges": 47, "oxygens_on_one_Si": 2, "O_O_bonds": 0}, "structure_from_the_learned_potentials": {"cell_angstrom": [10.5, 10.5, 30.0], "elements": "O Si O O O O O O O O O O O Si Si Si O O Si Si O O O O Si Si O Si Si O Si O Si O O O O Si O Si Si O O O Si O O O O O Si O O O O O O O Si O Si O Si O O Si Si Si Si O O O Hf O O Hf Hf O O O O O O O O O O O O Hf O O O Hf O Hf O O O O O O Hf O Hf O O Hf Hf Hf O O Hf O O O Hf Hf O O O O Hf O Hf Hf O Hf O Hf O Hf O O Hf Hf O O O Hf O O O Hf Pr O O O O O O O O O P O O P Pr O P P O O O O P P O O", "tags": "01100111000100001100110111110001100100111000001010010110000111100011001111121122222111212221111211212221112211212222112211212122112221122211121211111111111111111111111111", "positions_angstrom": [[9.02, 7.674, 6.003], [8.214, 7.883, 12.176], [3.249, 6.912, 10.638], [6.569, 7.898, 8.613], [5.704, 0.952, 7.654], [3.564, 8.883, 12.304], [7.288, 6.58, 12.372], [2.6, 1.777, 9.637], [7.184, 9.766, 6.065], [5.627, 4.313, 5.437], [6.888, 3.154, 7.321], [1.087, 2.886, 11.433], [9.786, 10.264, 5.962], [10.114, 6.482, 6.341], [3.222, 9.884, 6.283], [6.782, 3.162, 5.693], [9.736, 7.606, 12.739], [1.906, 7.006, 12.92], [4.653, 4.762, 6.702], [9.652, 3.538, 5.977], [5.741, 5.997, 10.345], [0.686, 7.223, 10.556], [3.261, 10.345, 7.835], [5.803, 2.329, 9.714], [5.92, 5.812, 11.948], [1.95, 6.536, 9.769], [2.134, 9.774, 10.096], [0.495, 6.797, 12.122], [9.175, 4.836, 8.599], [6.327, 1.685, 5.203], [5.993, 0.391, 6.13], [7.063, 10.408, 9.937], [3.23, 10.068, 11.289], [0.166, 2.249, 5.836], [3.303, 5.57, 6.278], [0.206, 5.206, 12.168], [5.41, 5.811, 7.668], [2.508, 6.942, 6.695], [4.602, 10.493, 10.536], [5.158, 2.895, 12.6], [7.638, 8.991, 9.301], [2.224, 7.022, 8.287], [3.272, 8.268, 6.202], [9.987, 6.098, 7.933], [8.67, 9.215, 6.493], [1.891, 0.118, 5.662], [8.292, 8.265, 10.606], [4.352, 3.371, 7.539], [6.503, 2.405, 15.987], [10.084, 5.055, 5.53], [0.534, 0.724, 6.365], [9.686, 4.232, 10.003], [1.067, 7.062, 5.983], [2.63, 0.829, 12.111], [6.014, 4.256, 12.396], [8.748, 9.251, 8.115], [8.274, 3.358, 5.121], [9.363, 3.619, 7.56], [5.638, 2.512, 8.127], [3.776, 3.095, 11.741], [5.924, 0.912, 10.558], [4.643, 6.472, 12.736], [0.534, 4.285, 10.874], [4.597, 10.316, 5.563], [0.81, 0.624, 7.994], [6.348, 6.304, 8.868], [2.527, 2.19, 11.227], [3.357, 7.289, 12.208], [2.168, 0.381, 8.884], [7.698, 5.417, 8.863], [5.996, 1.576, 12.071], [1.692, 4.931, 9.91], [2.485, 4.636, 17.43], [8.94, 7.152, 20.023], [3.809, 8.312, 17.574], [2.01, 0.744, 24.446], [1.898, 10.208, 20.83], [0.459, 6.106, 20.974], [3.759, 7.143, 24.878], [3.759, 9.95, 24.818], [7.258, 9.952, 24.826], [7.261, 1.893, 24.876], [3.76, 4.7, 24.824], [3.576, 0.95, 20.654], [7.803, 3.341, 21.096], [7.067, 5.686, 20.543], [9.0, 4.747, 22.87], [9.051, 10.05, 14.976], [9.008, 7.468, 23.062], [9.009, 0.746, 24.448], [5.508, 9.995, 22.865], [8.39, 6.156, 17.488], [0.069, 1.677, 17.739], [5.397, 10.204, 20.664], [0.415, 8.818, 21.261], [2.01, 5.994, 24.45], [6.626, 8.69, 20.549], [2.018, 8.935, 19.299], [8.998, 9.995, 22.864], [8.264, 2.01, 19.032], [7.257, 4.702, 24.832], [5.508, 4.746, 22.869], [5.511, 0.745, 24.45], [3.722, 3.518, 21.184], [7.179, 7.417, 19.07], [3.822, 8.865, 21.123], [3.759, 1.891, 24.876], [0.26, 3.331, 23.35], [10.35, 2.506, 19.593], [2.017, 4.81, 20.71], [2.007, 4.742, 22.868], [1.627, 3.082, 16.422], [3.761, 8.58, 23.347], [2.01, 2.216, 23.059], [5.51, 7.468, 23.065], [2.007, 9.991, 22.863], [3.543, 7.545, 19.542], [9.062, 5.303, 20.879], [0.257, 9.95, 24.816], [0.26, 7.143, 24.876], [1.652, 3.453, 19.134], [0.488, 0.993, 20.536], [0.26, 8.58, 23.346], [5.097, 0.37, 18.676], [7.26, 3.336, 23.353], [0.353, 7.717, 19.613], [7.261, 7.144, 24.879], [3.76, 3.331, 23.35], [0.166, 3.664, 21.238], [5.18, 4.973, 20.485], [0.261, 1.891, 24.875], [9.008, 5.997, 24.453], [5.512, 2.218, 23.064], [3.39, 6.111, 16.357], [5.263, 9.693, 16.801], [5.511, 5.996, 24.454], [9.01, 2.219, 23.062], [0.258, 4.701, 24.821], [4.774, 2.742, 14.194], [3.874, 2.192, 19.128], [3.893, 4.356, 18.876], [2.01, 7.465, 23.061], [10.007, 8.588, 18.057], [7.259, 8.585, 23.35], [10.168, 7.973, 16.044], [8.979, 3.795, 16.625], [6.879, 1.068, 20.896], [9.477, 4.474, 18.983], [4.507, 0.906, 15.912], [0.296, 5.509, 17.083], [4.49, 8.279, 15.355], [7.63, 9.175, 13.029], [5.283, 6.61, 19.087], [1.112, 0.645, 15.787], [7.775, 9.24, 14.615], [6.63, 10.052, 15.226], [3.616, 6.138, 21.038], [1.408, 1.605, 16.871], [8.538, 1.488, 16.42], [1.981, 8.062, 15.792], [3.368, 7.65, 16.18], [9.375, 4.986, 17.468], [6.762, 8.82, 17.708], [4.227, 3.265, 16.655], [2.018, 6.27, 18.965], [2.526, 1.255, 17.902], [7.213, 2.318, 20.114], [5.0, 2.34, 15.711], [5.915, 2.968, 19.548], [7.945, 7.821, 15.087]]}, "structure_after_r2SCAN": {"cell_angstrom": [10.5, 10.5, 30.0], "elements": "O Si O O O O O O O O O O O Si Si Si O O Si Si O O O O Si Si O Si Si O Si O Si O O O O Si O Si Si O O O Si O O O O O Si O O O O O O O Si O Si O Si O O Si Si Si Si O O O Hf O O Hf Hf O O O O O O O O O O O O Hf O O O Hf O Hf O O O O O O Hf O Hf O O Hf Hf Hf O O Hf O O O Hf Hf O O O O Hf O Hf Hf O Hf O Hf O Hf O O Hf Hf O O O Hf O O O Hf Pr O O O O O O O O O P O O P Pr O P P O O O O P P O O", "tags": "01100111000100001100110111110001100100111000001010010110000111100011001111121122222111212221111211212221112211212222112211212122112221122211121211111111111111111111111111", "positions_angstrom": [[9.02, 7.674, 6.003], [8.237, 7.876, 12.128], [3.262, 6.978, 10.622], [6.569, 7.898, 8.613], [5.704, 0.952, 7.654], [3.572, 8.907, 12.311], [7.296, 6.589, 12.328], [2.598, 1.786, 9.611], [7.184, 9.766, 6.065], [5.627, 4.313, 5.437], [6.888, 3.154, 7.321], [1.109, 2.899, 11.427], [9.786, 10.264, 5.962], [10.114, 6.482, 6.341], [3.222, 9.884, 6.283], [6.782, 3.162, 5.693], [9.753, 7.603, 12.714], [1.92, 7.006, 12.889], [4.653, 4.762, 6.702], [9.652, 3.538, 5.977], [5.717, 6.009, 10.324], [0.69, 7.232, 10.535], [3.261, 10.345, 7.835], [5.826, 2.321, 9.704], [5.928, 5.821, 11.92], [1.971, 6.556, 9.775], [2.142, 9.789, 10.104], [0.512, 6.802, 12.096], [9.175, 4.836, 8.599], [6.327, 1.685, 5.203], [5.993, 0.391, 6.13], [7.08, 10.393, 9.935], [3.246, 10.088, 11.293], [0.166, 2.249, 5.836], [3.303, 5.57, 6.278], [0.209, 5.216, 12.157], [5.41, 5.811, 7.668], [2.508, 6.942, 6.695], [4.617, 10.498, 10.527], [5.182, 2.918, 12.525], [7.643, 8.98, 9.294], [2.224, 7.022, 8.287], [3.272, 8.268, 6.202], [9.987, 6.098, 7.933], [8.67, 9.215, 6.493], [1.891, 0.118, 5.662], [8.333, 8.225, 10.556], [4.352, 3.371, 7.539], [6.594, 2.384, 15.74], [10.084, 5.055, 5.53], [0.534, 0.724, 6.365], [9.71, 4.239, 9.993], [1.067, 7.062, 5.983], [2.66, 0.863, 12.094], [6.062, 4.261, 12.32], [8.748, 9.251, 8.115], [8.274, 3.358, 5.121], [9.363, 3.619, 7.56], [5.638, 2.512, 8.127], [3.812, 3.12, 11.649], [5.947, 0.904, 10.551], [4.647, 6.461, 12.707], [0.554, 4.295, 10.87], [4.597, 10.316, 5.563], [0.81, 0.624, 7.994], [6.348, 6.304, 8.868], [2.549, 2.21, 11.2], [3.378, 7.315, 12.203], [2.168, 0.381, 8.884], [7.698, 5.417, 8.863], [6.031, 1.586, 12.05], [1.72, 4.951, 9.926], [2.614, 4.586, 17.177], [9.057, 7.013, 19.764], [3.942, 8.211, 17.34], [2.135, 0.582, 24.132], [2.027, 10.077, 20.519], [0.585, 5.974, 20.672], [3.884, 6.981, 24.564], [3.884, 9.788, 24.505], [7.383, 9.79, 24.513], [7.386, 1.731, 24.563], [3.885, 4.539, 24.51], [3.701, 0.814, 20.337], [8.056, 3.158, 20.692], [7.193, 5.541, 20.305], [9.125, 4.585, 22.556], [9.211, 9.974, 14.801], [9.133, 7.307, 22.749], [9.134, 0.585, 24.135], [5.633, 9.833, 22.551], [8.453, 6.082, 17.214], [0.18, 1.668, 17.39], [5.526, 10.085, 20.379], [0.53, 8.7, 20.954], [2.135, 5.833, 24.137], [6.773, 8.573, 20.33], [2.138, 8.798, 19.006], [9.124, 9.834, 22.551], [8.336, 1.856, 18.601], [7.382, 4.541, 24.518], [5.634, 4.585, 22.556], [5.636, 0.584, 24.136], [3.843, 3.364, 20.887], [7.294, 7.308, 18.829], [3.953, 8.734, 20.823], [3.884, 1.729, 24.563], [0.385, 3.17, 23.037], [10.438, 2.38, 19.284], [2.141, 4.676, 20.41], [2.132, 4.581, 22.554], [1.765, 3.085, 16.112], [3.886, 8.419, 23.034], [2.135, 2.054, 22.745], [5.635, 7.306, 22.751], [2.132, 9.83, 22.55], [3.654, 7.403, 19.28], [9.195, 5.164, 20.579], [0.382, 9.789, 24.502], [0.385, 6.981, 24.563], [1.749, 3.341, 18.826], [0.631, 0.858, 20.155], [0.385, 8.418, 23.033], [5.21, 0.298, 18.382], [7.385, 3.174, 23.04], [0.455, 7.599, 19.315], [7.386, 6.983, 24.565], [3.885, 3.17, 23.036], [0.306, 3.52, 20.925], [5.302, 4.861, 20.234], [0.386, 1.73, 24.562], [9.133, 5.835, 24.14], [5.637, 2.057, 22.751], [3.504, 6.056, 16.072], [5.357, 9.632, 16.6], [5.636, 5.834, 24.141], [9.135, 2.058, 22.749], [0.383, 4.539, 24.508], [4.75, 2.804, 14.094], [3.958, 2.111, 18.828], [3.96, 4.302, 18.667], [2.134, 7.304, 22.747], [10.056, 8.509, 17.82], [7.384, 8.424, 23.037], [10.233, 7.817, 15.817], [9.089, 3.793, 16.243], [7.0, 0.96, 20.537], [9.574, 4.358, 18.645], [4.612, 0.836, 15.65], [0.359, 5.518, 16.795], [4.532, 8.262, 15.09], [7.669, 9.21, 12.909], [5.41, 6.495, 18.849], [1.222, 0.7, 15.396], [7.89, 9.241, 14.49], [6.805, 10.107, 15.125], [3.723, 6.014, 20.781], [1.524, 1.6, 16.525], [8.683, 1.495, 16.088], [2.046, 8.005, 15.642], [3.456, 7.601, 15.946], [9.458, 4.93, 17.163], [6.812, 8.708, 17.503], [4.348, 3.125, 16.588], [2.131, 6.152, 18.67], [2.612, 1.186, 17.567], [7.341, 2.196, 19.733], [5.094, 2.274, 15.546], [6.038, 2.892, 19.251], [7.982, 7.809, 14.92]]}, "notes_on_the_results": {"known_limit": "Where our DFT code holds a lanthanide's 4f shell in the core, it uses pslibrary's PAW files with an added f projector. That projector was set by agreement with VASP, so a repeat in VASP isn't wholly independent. "}, "run_times": ["melt and quench of 2 cells with the learned potential PET-MAD, 64 runs (170 atoms): 2,153 to 7,219 s each on 4 vCPUs (AMD EPYC, Intel Xeon).", "r²SCAN relaxation in our DFT code, 128 runs (170 atoms): 154 to 1,458 s each on 16 vCPUs (AMD EPYC, Intel Xeon).", "HSE06 single point in our DFT code, 4 runs (170 atoms): 589 to 889 s each on 16 vCPUs (AMD EPYC, Intel Xeon)."]}